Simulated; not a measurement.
{"formula": "Ho2Si2O7", "space_group": "Pnma", "property": "electric field gradients and quadrupole couplings", "method": {"name": "r²SCAN", "program": "our DFT code", "known_error": "In our tests on 74 crystals, 83 quadrupole couplings of various elements lay typically 10% from the measured ones, and within 25% four times in five, though small ones can be far off."}, "notes": ["The gradients are for atoms at rest. Vzz is the tensor's principal value of largest size. A coupling is the size of eQVzz/h, for the isotope's tabulated quadrupole moment Q (Stone, IAEA, INDC(NDS)-0833, 2021). A site's number counts its element's sites in the structure's order.", "Any hyperfine field from the 4f moments of Ho is left out.", "The remaining notes are on the crystal's structure and ground state.", "Ho is calculated as trivalent, with its 4f electrons held in the core, so their moment and levels are left out. Its PAW file is pslibrary's, regenerated with an added f projector that was set by agreement with VASP.", "The gap in r²SCAN is usually too narrow, but the 4f levels that are left out, above all Pr's and Tb's, can really lie inside a wide gap, and make the real one narrower still."], "values": {"sites": {"Ho": {"Vzz_1e21_V_per_m2": null}, "Si1": {"Vzz_1e21_V_per_m2": 4.69, "asymmetry": 0.18}, "Si2": {"Vzz_1e21_V_per_m2": 4.98, "asymmetry": 0.04}, "O1": {"Vzz_1e21_V_per_m2": 6.91, "asymmetry": 0.06, "Vzz_axis": "towards a neighbouring Si", "isotope": "17O", "quadrupole_coupling_size_MHz": 4.28, "highest_NQR_line_MHz": 1.28}, "O2": {"Vzz_1e21_V_per_m2": 4.25, "asymmetry": 0.35, "Vzz_axis": "towards a neighbouring Si", "isotope": "17O", "quadrupole_coupling_size_MHz": 2.63, "highest_NQR_line_MHz": 0.772}, "O3": {"Vzz_1e21_V_per_m2": 4.43, "asymmetry": 0.5, "Vzz_axis": "towards a neighbouring Si", "isotope": "17O", "quadrupole_coupling_size_MHz": 2.74, "highest_NQR_line_MHz": 0.788}, "O4": {"Vzz_1e21_V_per_m2": 4.16, "asymmetry": 0.27, "Vzz_axis": "towards a neighbouring Si", "isotope": "17O", "quadrupole_coupling_size_MHz": 2.57, "highest_NQR_line_MHz": 0.762}, "O5": {"Vzz_1e21_V_per_m2": 4.26, "asymmetry": 0.73, "Vzz_axis": "towards a neighbouring Si", "isotope": "17O", "quadrupole_coupling_size_MHz": 2.64, "highest_NQR_line_MHz": 0.729}}}, "structure": {"cell": {"a": 13.592, "b": 8.091, "c": 5.014}, "sites": [["Ho", "8d", 0.1252, 0.0105, 0.1612], ["Si", "4c", 0.182, 0.25, 0.6216], ["Si", "4c", 0.4587, 0.25, 0.1248], ["O", "4c", 0.0799, 0.25, 0.4372], ["O", "4c", 0.1554, 0.25, 0.9339], ["O", "4c", 0.399, 0.25, 0.8464], ["O", "8d", 0.0481, 0.5799, 0.7918], ["O", "8d", 0.2335, 0.0846, 0.5092]], "relaxed_in": "r²SCAN", "starting_structure": "a calculated one from the Open Quantum Materials Database"}, "ground_state": {"method": "r²SCAN", "program": "our DFT code", "energy_above_hull_meV_per_atom": 8, "magnetic_order_without_4f_moments": "none"}, "notes_on_the_results": {"notes": ["In 10²¹ V/m², Vzz comes out as +9.64 (asymmetry 0.64) at Ho. That isn't given as a value, since the 4f electrons are frozen as a round shell, which leaves out their own gradient.", "By Löwdin's projections, O1's p orbital along the axis of Vzz holds 1.62 electrons, and the two across it 1.78 each on average; O3's p orbital along the axis of Vzz holds 1.63 electrons, and the two across it 1.74 each on average; O5's p orbital along the axis of Vzz holds 1.64 electrons, and the two across it 1.74 each on average. These counts move charge from anions to cations, so they compare only between sites with like neighbours, and to about 0.03 electron. In our tests an imbalance of under 0.2 electron followed the gradient poorly.", "The remaining notes are on the crystal's structure and ground state.", "The crystal lies 8 meV per atom above another structure of this formula, one built by analogy with a form of Er₂Si₂O₇, in space group C2/m."]}, "run_times": {"this_property": ["Our DFT code, r²SCAN single point with electric field gradients (44 atoms, 72 k-points): 14 s on 16 vCPUs (AMD EPYC).", "Our DFT code, r²SCAN single point (44 atoms, 72 k-points): 26 s on 16 vCPUs (AMD EPYC).", "Together these used 11 vCPU-minutes."]}}